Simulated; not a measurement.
{"formula": "Sr5(PO4)3Cl", "space_group": "P6_3/m", "property": "surface energy and band edges", "of": {"face": "(0 0 0 1)", "terminations": ["SrCl (out of Sr2Cl), with 3 O at 0.55 Å beneath it as cut", "Sr (out of Sr2Cl), with 3 O at 0.56 Å beneath it as cut"]}, "method": {"name": "r²SCAN on a slab", "program": "dft"}, "notes": ["The cut shares one plane's atoms unevenly between the two sides, and a face that ends in a whole plane can have very different values.", "The cut breaks 14.1 Sr–O (2.52 to 2.58 Å) and 3.5 Sr–Cl (3.09 Å) bonds per nm², for the two new faces together.", "The slab's two sides differ, so its energy and stress are their means, and any pair of numbers is in the order of the terminations.", "The slab is bare and stoichiometric. A learned potential (PET-OMat) chose its cut.", "The remaining notes are on the crystal's structure and ground state.", "The gap in r²SCAN is typically 20 to 30% too narrow, by our tests."], "caution": "Some of these results are doubtful; see the notes after them.", "structure": {"cell": {"a": 9.898, "c": 7.191}, "sites": [["Sr", "4f", "1/3", "2/3", 0.0012], ["Sr", "6h", 0.008, 0.2572, 0.25], ["P", "6h", 0.4073, 0.3721, 0.25], ["O", "6h", 0.1435, 0.6622, 0.25], ["O", "6h", 0.533, 0.1209, 0.25], ["O", "12i", 0.0894, 0.3561, 0.5763], ["Cl", "2b", 0, 0, 0]], "relaxed_in": "r²SCAN", "starting_structure": "a measured one from the Crystallography Open Database", "slab": {"atoms": 126, "thickness_A": 21.6, "surface_cell": {"a": 9.9, "b": 9.9, "gamma": 120.0}}}, "values": {"mean_surface_energy_J_per_m2": null, "ionisation_energy_eV": null, "electron_affinity_eV": null}, "ground_state": {"method": "r²SCAN", "program": "dft", "energy_above_hull_meV_per_atom": 0, "magnetic_order": "none"}, "notes_on_the_results": {"notes": ["As cut, the slab has an electric field inside, from a polar cut or from charge that passes between its sides, and it wasn't relaxed. Another termination of this face needn't have one. Such a field tilts a slab's levels, and makes its energy depend on its thickness. So its figures are unreliable, and none is given as a value."], "on_the_method": {"known_error": "None applies, since it gives no value."}}, "run_times": {"this_property": ["The learned potential PET-OMat, first guess at the structure, which DFT may not use (42 atoms): 8 s on 4 vCPUs (Intel Xeon).", "The learned potential PET-OMat, screening and relaxations of candidate slabs, 7 runs: from 11 s (at most 128 atoms) to 18 min (at most 200 atoms, 6 faces) on 16 vCPUs, summing to 49 min.", "r²SCAN relaxation in a fixed cell, 6 runs (cell with vacuum): from 57 s (84 atoms, 6 k-points, 6 steps) to 3.5 min (210 atoms, 3 k-points, 7 steps) on 16 vCPUs, summing to 13 min.", "r²SCAN single point, 18 runs: from 16 s (84 atoms, 4 k-points, cell with vacuum) to 12 min (210 atoms, 32 k-points, cell with vacuum) on 16 vCPUs, summing to 45 min.", "r²SCAN single point, 4 runs (42 atoms): from 18 s (3×3×3 k-mesh) to 39 s (30 k-points) on 4 vCPUs (AMD EPYC), summing to 1.8 min.", "r²SCAN single point with band energies, 3 runs (cell with vacuum): from 2.0 min (126 atoms, 9 k-points, bands at 14 k-points) to 8.4 min (210 atoms, 6 k-points, bands at 17 k-points) on 16 vCPUs, summing to 18 min.", "r²SCAN single point with band energies, 2 runs (42 atoms, bands at 1 k-point): 13 s (12 k-points) and 18 s (3×3×3 k-mesh) on 4 vCPUs (AMD EPYC).", "HSE06 single point, 2 runs: 26 s (42 atoms, 12 k-points) and 2.0 min (84 atoms, 4 k-points, cell with vacuum) on 16 vCPUs (Intel Xeon).", "Together these used 34 vCPU-hours.", "These runs were for 5 cuts of its faces together."]}}